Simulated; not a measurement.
{"formula": "Ba4PdO6", "space_group": "R-3c", "property": "Seebeck coefficient against doping and temperature", "of": {"carriers": "electrons"}, "method": {"name": "Boltzmann equation at a constant relaxation time, on HSE06's bands with spin–orbit coupling, as our own script fitted them to its levels and r²SCAN's", "program": "The DFT code and BoltzTraP2 26.3.1", "known_error": "In our only tests with gaps over 1 eV in r²SCAN, on three oxides and TiCoSb, whose gaps reach 2.2 eV, it fell short of all 14 measured coefficients, typically by a third."}, "notes": ["BoltzTraP2 interpolated the bands from 102 k-points that symmetry leaves distinct, and misses further points near the edges by about 2 meV.", "Each mass is that of one parabolic band with as many electrons and the same conductivity or Seebeck coefficient.", "The values without an axis are for grains of all orientations side by side.", "While one sign of carrier conducts, the coefficient depends on how the relaxation time changes with energy, and not on its length. The second set of values has scattering in proportion to the density of states, which in doped crystals missed measurements by more, nearly always falling short, and sometimes had the wrong sign.", "Doping only moves the Fermi level in the static crystal's bands, which is crude at 10²¹ per cm³. Phonon drag and polarons are left out, and whether the crystal can be so doped or so heated isn't calculated.", "The remaining notes are on the crystal's structure and ground state.", "In our tests on compounds of Rh, Ir, Pd, Pt or Au with oxygen or a halogen, the gap in r²SCAN was typically 30 to 50% narrower than HSE06's, which may itself be too wide."], "caution": "Some of these results are doubtful; see the notes after them.", "structure": {"cell": {"a": 10.224, "c": 12.706}, "sites": [["Ba", "6a", 0, 0, 0.25], ["Ba", "18e", 0.3698, 0, 0.25], ["Pd", "6b", 0, 0, 0], ["O", "36f", 0.0216, 0.1766, 0.4058]], "relaxed_in": "r²SCAN", "starting_structure": "a calculated one from the Materials Project"}, "values": {"net_doping_per_cm3": [1e+18, 1e+19, 1e+20, 1e+21], "seebeck_coefficient_microvolt_per_K": {"300 K": [-765, -567, -368, -165], "600 K": [-796, -598, -399, -196], "900 K": [-812, -614, -415, -213]}, "seebeck_coefficient_with_scattering_by_density_of_states_microvolt_per_K": {"300 K": [-760, -562, -366, -179], "600 K": [-804, -606, -407, -205], "900 K": [-815, -617, -418, -215]}, "seebeck_coefficient_by_axis_microvolt_per_K": {"a": {"300 K": [-760, -562, -363, -160], "600 K": [-794, -596, -397, -195], "900 K": [-813, -614, -415, -214]}, "c": {"300 K": [-773, -574, -375, -171], "600 K": [-799, -601, -402, -198], "900 K": [-812, -614, -415, -212]}}, "conductivity_over_relaxation_time_1e18_per_ohm_m_s": {"300 K": [0.0083, 0.083, 0.83, 7.8], "600 K": [0.0066, 0.066, 0.65, 6.2], "900 K": [0.0052, 0.052, 0.52, 4.9]}, "conductivity_over_relaxation_time_by_axis_1e18_per_ohm_m_s": {"a": {"300 K": [0.0074, 0.074, 0.74, 6.8], "600 K": [0.0057, 0.057, 0.56, 5.3], "900 K": [0.0045, 0.045, 0.45, 4.2]}, "c": {"300 K": [0.01, 0.1, 1.0, 9.8], "600 K": [0.0083, 0.083, 0.83, 7.9], "900 K": [0.0067, 0.067, 0.66, 6.3]}}, "fermi_level_above_the_conduction_band_bottom_eV": {"300 K": [-0.17, -0.11, -0.05, 0.02], "600 K": [-0.39, -0.27, -0.15, -0.02], "900 K": [-0.62, -0.44, -0.26, -0.07]}, "conductivity_mass_in_electron_masses": {"300 K": [3.4, 3.4, 3.4, 3.6], "600 K": [4.3, 4.3, 4.3, 4.6], "900 K": [5.4, 5.4, 5.4, 5.8]}, "seebeck_mass_in_electron_masses": {"300 K": [8.2, 8.2, 8.1, 7.0], "600 K": [5.2, 5.2, 5.2, 4.7], "900 K": [3.9, 3.9, 3.9, 3.6]}, "highest_power_factor_over_relaxation_time_1e10_W_per_m_K2_s": {"300 K": 22, "600 K": 24, "900 K": 22}, "doping_at_that_power_factor_per_cm3": {"300 K": 8e+20, "600 K": 1e+21, "900 K": 1e+21}, "seebeck_coefficient_at_that_power_factor_microvolt_per_K": {"300 K": -189, "600 K": -196, "900 K": -213}, "gap_of_these_bands_eV": 2.89}, "ground_state": {"method": "r²SCAN", "program": "dft", "energy_above_hull_meV_per_atom": 0, "magnetic_order": "none"}, "notes_on_the_results": {"notes": ["The bands are r²SCAN's, corrected by a fit to HSE06's own levels at 36 k-points. Near the edges the fit misses a point that is left out of it by about 8 meV, on average.", "The bands have a gap of 2.89 eV, against a gap of 1.66 eV in r²SCAN with spin–orbit coupling.", "Within 0.3 eV of their bottom, the conduction bands have minima at Γ (one valley, shared by 2 bands), at a point near k = (0, 0.33, 0.12) (one valley, 0.18 eV higher) and at Γ (one valley, 0.27 eV higher). Here k is in the reciprocal axes of the conventional cell. Valleys with a barrier of under 15 meV between them count as one.", "The highest power factor is sought among the dopings of 10¹⁷ to 10²¹ per cm³ that give the coefficient the carriers' own sign, and leave the Fermi level within 0.5 eV of the gap. At 600 and 900 K it is still rising at one of those limits."]}, "run_times": {"this_property": ["r²SCAN+SOC single point with band energies, 7 runs (22 atoms, 32 k-points): from 13 s (bands at 6 k-points) to 44 s (bands at 52 k-points) on 16 vCPUs (AMD EPYC), summing to 2.7 min.", "Gaussian-process model of a hybrid's correction to the bands, 3 runs: 1 to 2 s each on 4 vCPUs (AMD EPYC), summing to 5 s.", "HSE06+SOC single point with band energies, 5 runs (22 atoms, 3×3×3 k-mesh, bands at 6 k-points, light settings): 2.7 to 4.4 min each on 16 vCPUs, summing to 20 min.", "BoltzTraP2, band interpolation and Boltzmann transport (22 atoms, 18 bands, 102 irreducible k-points): 6 s on 4 vCPUs (AMD EPYC).", "BoltzTraP2, band interpolation and search for valleys (22 atoms, 18 bands, 102 irreducible k-points): 3 s on 4 vCPUs (AMD EPYC).", "Together these used 6.1 vCPU-hours."]}}